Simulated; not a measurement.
{"step": "C2H4* → 2 CH2*", "face": "Ir(211)", "about": "Part of a network of reactions for the thermal atomic layer deposition of Ir on itself. The slab was cut from the crystal at rev-vdW-DF2's lattice (a = 3.859 Å), and is 8.5 Å thick, with its lowest 50% of atoms held. It has (111) terraces three atoms wide, between (100) steps. In rev-vdW-DF2's tests of this slab with Cl, CO and an adatom, a finer k-mesh than the energies' moved an energy of adsorption by up to 0.008 eV (0.4%), a wider cell (where the site was the same) by 0.009 eV (0.5%), and more held layers by 0.02 eV (1.2%), where the percentages are of those energies' mean size.", "method": "Plane-wave PAW DFT in our DFT code. rev-vdW-DF2 made the structures and vibrations, from starts that learned potentials proposed, and r²SCAN+rVV10, optB88-vdW and RPBE are single points on those structures. optB88-vdW is close kin to rev-vdW-DF2, so their agreement shows little, and RPBE has no dispersion, so it binds large fragments too weakly. A star marks what is adsorbed. Each fragment is alone in its cell on a clean face, where a film that grows is crowded and rough. Energies are electronic, with no zero-point energy unless they say so. The slab is Ir72, with its lowest 36 atoms held, in a cell of 1.09 nm² by 25 Å, with a dipole correction. Its k-mesh is 2×2 shifted for structures and 3×3 shifted for energies, which are extrapolated from a Gaussian smearing of 0.2 eV. Each energy had a search for lower electronic states. rev-vdW-DF2's also tested for a magnet, and the other methods have spin only where it found one. Wavenumbers are with the slab held still, so by the reduced mass the stretch of a bond to one of its atoms is too low, by up to about half where that atom is much the lighter. Reactants and products are each at their lowest found, and apart, from runs that aren't among those timed here. Free molecules and solids were relaxed in rev-vdW-DF2 too, in cells and meshes of their own, and each method has one cutoff for them and the slab. Atoms count as bonded within 1.22 times the sum of their covalent radii plus 0.1 Å, and hollows of different stacking aren't told apart.", "search": "The learned potential PET-MAD began 18 scans and 40 guesses with the bonds half made, and refined the lowest, which it also tried at 24 other places. Another learned potential climbed from 32 copies of the lowest tops. DFT tried 2 of the lowest paths, and a lower one may exist. Moves between sites and conformers are taken to be faster than the step. One calculator jumped between all these structures, which is the likely cause of any warning on its trajectory's energy.", "known_errors": ["Against 15 barriers of small molecules on Ru, Rh, Ir and NiAl, derived from measurements (three are those of functionals that match molecular beams, one of them RPBE), the mean absolute error was 0.41 eV (46% of the mean size) in rev-vdW-DF2, 0.50 (55%) in r²SCAN+rVV10, 0.35 (39%) in optB88-vdW and 0.16 (18%) in RPBE. On average rev-vdW-DF2 put the 7 from the gas 0.56 eV (77%) too low, the 5 splittings on the surface 0.29 eV (31%) too low and the 3 recombinations 0.28 eV (22%) too high. In rev-vdW-DF2, 29 differences between them of over 0.2 eV (0.87 on average) were 58% off, and 86% had the right sign. So rev-vdW-DF2 missed our pass mark (0.2 eV and 25%, with differences under 50% off and 85% right in sign). RPBE met it. Trends between faces are barely tested. No measured case had a halogen, a precursor or a large ligand, or was on Mo or a silicide.", "A random 162 steps were searched again on PET-MAD alone, about three times as hard and from another seed. In rev-vdW-DF2 its top was over 0.1 eV lower (about 14% of a typical barrier) in 24, and that much higher in 11. Only 10 of the lower ones were converged saddles that lead to the products, and those were at most 0.5 eV lower.", "As a test of the program alone, VASP made r²SCAN+rVV10 single points on the same structures for 1099 steps of smaller fragments without spin. Its barriers differed from our DFT code's by a mean 0.004 eV (0.6% of their mean size), and by at most 0.03."], "outcome": "The top is a saddle that was converged on DFT's forces, with a negative curvature along its mode. DFT relaxations from its two sides gave the structures before and after it. Those could stop at 0.05 eV/Å, so either may be a shelf and no true minimum.", "top_above_the_reactants_eV": {"rev-vdW-DF2": 1.06, "r²SCAN+rVV10": 1.05, "optB88-vdW": 1.08, "RPBE": 1.05, "range": "0.03 eV, 3% of their mean size (0.03 eV without RPBE)"}, "top_above_the_free_molecule_eV": {"rev-vdW-DF2": -0.95, "r²SCAN+rVV10": -1.22, "optB88-vdW": -0.86, "RPBE": -0.27, "range": "0.95 eV, 115% of their mean size (0.36 eV without RPBE)", "signs": "agree"}, "reaction_energy_eV": {"rev-vdW-DF2": -0.19, "r²SCAN+rVV10": -0.26, "optB88-vdW": -0.18, "RPBE": -0.22, "range": "0.08 eV, 38% of their mean size (0.08 eV without RPBE)", "signs": "agree"}, "rates": {"about": "By transition-state theory, at kT/h over the highest in free energy of the top and the two sides, with no tunnelling, diffusion or count of equivalent paths. Where two fragments meet, a constant is per site, and is to be multiplied by both coverages. The adsorbate's atoms vibrate harmonically on a rigid slab, with imaginary modes and those under 50 cm⁻¹ raised to that, which understates the entropy of what is loosely bound.", "°C": [200, 300, 400], "forward": {"rev-vdW-DF2_zero_point_change_to_the_top_eV": -0.07, "rev-vdW-DF2_prefactor_over_the_top_at_300_°C_per_s": "9.6e+12", "log10_rate_constant_per_s": {"rev-vdW-DF2": [2.4, 4.3, 5.7], "r²SCAN+rVV10": [2.5, 4.4, 5.7], "optB88-vdW": [2.1, 4.1, 5.5], "RPBE": [2.5, 4.4, 5.7], "range": [0.4, 0.3, 0.2], "range_without_RPBE": [0.4, 0.3, 0.2]}}, "backward": {"rev-vdW-DF2_zero_point_change_to_the_top_eV": 0.03, "rev-vdW-DF2_prefactor_over_the_top_at_300_°C_per_s": "6.9e+12", "log10_rate_constant_per_s": {"rev-vdW-DF2": [-0.8, 1.6, 3.3], "r²SCAN+rVV10": [-1.4, 1.1, 2.9], "optB88-vdW": [-0.9, 1.5, 3.2], "RPBE": [-1.1, 1.4, 3.1], "range": [0.6, 0.5, 0.4], "range_without_RPBE": [0.6, 0.5, 0.4]}}, "from_the_gas": {"about": "Of an ideal gas that is trapped at every collision, and then either leaves or takes this step, on 15 sites a nm².", "collisions_per_site_and_s_at_10_Pa": [15000.0, 14000.0, 13000.0], "log10_chance_per_collision": {"rev-vdW-DF2": [0.0, 0.0, 0.0], "r²SCAN+rVV10": [0.0, 0.0, 0.0], "optB88-vdW": [0.0, 0.0, 0.0], "RPBE": [-0.6, -1.0, -1.3], "range": [0.6, 1.0, 1.3], "range_without_RPBE": [0.0, 0.0, 0.0]}}}, "in_rev-vdW-DF2": {"apart": {"C2H4*": "C to 1 Ir (×2)", "CH2*": "C to 2 Ir"}, "along_the_path": {"before": {"eV_against_the_top_on_the_structures_mesh": -1.05, "parting_C1–C4_Å": 1.49, "bonded": "C to 1 Ir (×2)"}, "top": {"eV_against_the_top_on_the_structures_mesh": 0.0, "parting_C1–C4_Å": 2.05, "bonded": "C to 2 Ir; C to 1 Ir"}, "after": {"eV_against_the_top_on_the_structures_mesh": -1.14, "parting_C1–C4_Å": 2.97, "bonded": "C to 2 Ir (×2)"}}, "at_the_top": {"bonds_to_the_slab_Å": {"C1–Ir(s)": [2.12, 2.18], "C4–Ir(s)": [1.96]}, "own_bonds_Å": {"C1–H2": 1.1, "C1–H3": 1.1, "C4–H5": 1.09, "C4–H6": 1.1}, "bader_charge_e": -0.25, "bader_charges_e": {"C1": -0.29, "H2": 0.06, "H3": 0.06, "C4": -0.21, "H5": 0.07, "H6": 0.07}, "work_function_eV": {"clean": 5.53, "with_it": 4.98}, "d_band_centre_of_the_bonded_atoms_when_clean_eV": -1.9, "largest_move_of_a_slab_atom_Å": 0.08, "wavenumbers_cm-1": "448i 80 133 211 493 610 632 691 749 868 885 940 1320 1346 2973 2990 3064 3089", "structure_Å": "C1 0.00 0.00 1.68; H2 0.75 0.72 2.02; H3 -0.38 -0.67 2.46; C4 -1.55 1.33 1.85; H5 -2.20 0.88 2.60; H6 -1.04 2.25 2.16; Ir(s) 0.76 -1.16 0.07; Ir(s) -1.33 0.58 0.05"}}, "notes": ["No barrier was sought between the gas and its adsorbed state."], "run_times": ["a search for a fragment's poses with the learned potential PET-MAD (78 atoms): 127 s on 16 vCPUs (AMD EPYC).", "a search for a step's saddles with the learned potential PET-MAD (78 atoms): 728 s on 16 vCPUs (AMD EPYC).", "rev-vdW-DF2 search for a saddle and its ends in our DFT code, with the learned potential PET-MAD choosing the steps (78 atoms): 808 s on 16 vCPUs (AMD EPYC).", "rev-vdW-DF2 relaxation of a slab in our DFT code (72 atoms): 37 s on 16 vCPUs (AMD EPYC).", "rev-vdW-DF2 single point on a slab in our DFT code, with a search for lower electronic states, 3 runs (72 to 78 atoms): 23 to 883 s each on 16 vCPUs (AMD EPYC, Intel Xeon).", "r²SCAN+rVV10 single point on a slab in our DFT code, with a search for lower electronic states, 2 runs (72 to 78 atoms): 120 to 389 s each on 16 vCPUs (AMD EPYC, Intel Xeon).", "optB88-vdW single point on a slab in our DFT code, with a search for lower electronic states, 2 runs (72 to 78 atoms): 48 to 238 s each on 16 vCPUs (AMD EPYC, Intel Xeon).", "RPBE single point on a slab in our DFT code, with a search for lower electronic states, 2 runs (72 to 78 atoms): 37 to 134 s each on 16 vCPUs (AMD EPYC, Intel Xeon).", "searches for saddles and their ends with a learned potential, and not DFT (78 atoms): 18 s on one shared H100.", "rev-vdW-DF2 force constants of an adsorbate by finite differences in our DFT code (78 atoms): 784 s on 16 vCPUs (AMD EPYC)."]}